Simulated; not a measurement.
{"formula": "Rb8Ga5H15", "space_group": "Fd-3", "property": "orbital make-up of the electronic states", "method": {"name": "r²SCAN, with Löwdin's projections of the states", "program": "our DFT code", "known_error": "In our tests on 61 crystals, our DFT code and VASP agreed within 0.05 eV on a centre and 1 point on a share nine times in ten, but another choice of orbitals often changes a share by 10 to 60% of itself, and typically moves a centre by 0.1 eV, or by 0.3 for an early metal's d and 0.7 for a metal's p."}, "notes": ["Our DFT code projects the states on free atoms' orbitals, made orthogonal by Löwdin's method, and our own script averages over energy, so counts and shares are approximate.", "A shell's centre is the mean energy of the middle 80% of its filled states, over all its element's atoms, and its marks are the means around their 10% and 90% points. Its count includes its share of the bonds, so a formally empty shell has one too.", "Energies are from the valence-band top, and states are counted down to −12 eV, or −17 for Rb 4p, Ga 4s and Ga 4p. A shell may have gaps between its marks, so its centre is a mean and needn't be a level. Weight in a distant band can pull a mark far out, and the centre too.", "The shares of the highest filled and the lowest empty state are means over any states that are degenerate with them. Those within 0.3 eV can differ, since a flatter band nearby can outweigh that state.", "These states are calculated without spin–orbit coupling, which would split Rb 4p.", "The remaining notes are on the crystal's structure and ground state.", "The gap in r²SCAN is typically 20 to 30% too narrow, by our tests."], "caution": "Some of these results are doubtful; see the notes after them.", "values": {"filled_shells": {"Rb 4p": {"electrons_per_atom": 6.0, "centre_eV": -11.01, "lower_mark_eV": -11.6, "upper_mark_eV": -10.7}, "Ga 4s": {"electrons_per_atom": 1.0, "centre_eV": -6.46, "lower_mark_eV": -7.7, "upper_mark_eV": -2.1}, "Ga 4p": {"electrons_per_atom": 2.3, "centre_eV": -1.97, "lower_mark_eV": -5.2, "upper_mark_eV": -0.1}, "H 1s": {"electrons_per_atom": 1.3, "centre_eV": -2.55, "lower_mark_eV": -6.9, "upper_mark_eV": -0.2}}, "shares_within_0.3_eV_of_the_valence_band_top_percent": {"Ga 4p": 50, "H 1s": 39, "Ga 4s": 5, "the rest": 6}, "shares_within_0.3_eV_of_the_conduction_band_bottom_percent": {"Ga 4p": 17, "H 1s": 12, "Ga 4s": 11, "the rest": 59}, "shares_of_the_highest_filled_state_percent": {"Ga 4p": 54, "H 1s": 36, "Ga 4s": 6, "the rest": 4}, "shares_of_the_lowest_empty_state_percent": {"Ga 4p": 18, "H 1s": 11, "Ga 4s": 10, "the rest": 61}}, "structure": {"origin_choice": 2, "cell": {"a": 16.66}, "sites": [["Rb", "16c", 0, 0, 0], ["Rb", "48f", 0.4514, 0.125, 0.125], ["Ga", "8a", 0.125, 0.125, 0.125], ["Ga", "32e", 0.2101, 0.2101, 0.2101], ["H", "8b", 0.625, 0.625, 0.625], ["H", "16d", 0.5, 0.5, 0.5], ["H", "96g", 0.0286, 0.0688, 0.3031]], "relaxed_in": "r²SCAN", "starting_structure": "a measured one, of the deuterated compound, from the Crystallography Open Database"}, "ground_state": {"method": "r²SCAN", "program": "our DFT code", "energy_above_hull_meV_per_atom": 9, "magnetic_order": "none"}, "notes_on_the_results": {"notes": ["The highest energy at which Rb 4p holds most of the states is −10.65 eV, and the next band begins 2.80 eV above that.", "The rest of the states lies in shells that aren't named, such as most elements' outer s, or in no orbital, as between the atoms. At the conduction-band bottom it is so large that the named shells are a poor description. Most metals' empty p shells aren't projected on, so their neighbours' counts and shares take in part of that weight."]}, "run_times": {"this_property": ["Our DFT code, r²SCAN single point with density of states (56 atoms, 3×3×3 k-mesh, 6×6×6 k-mesh for the density of states): 73 s on 16 vCPUs (AMD EPYC)."]}}